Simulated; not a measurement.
{"formula": "ScI3", "space_group": "R-3", "property": "point defect", "of": {"defect": "F on I's site"}, "method": {"name": "r²SCAN+rVV10 supercell at one k-point, searched from several starting structures in PBEsol, corrected for its size, and set against HSE06's band edges", "program": "VASP 6.6.1, with our DFT code for the band edges and the permittivity, and pydefect 0.10.1 for the correction"}, "notes": ["Charges from +2 to −2 were calculated, in a supercell of 48 atoms whose images lie 12.9 Å apart. There, at one mean-value k-point, away from Γ, VASP relaxed 16 defect structures with PBEsol, and then, with r²SCAN+rVV10, the best at each charge that the defect held. A relaxation stops, often at its first step in the second functional, once it is predicted to gain under 4 meV more in the first or 8 meV in the second, and that gain is counted. One that runs out of steps may have up to 50 meV left. The size correction (after Kumagai and Oba) uses a static permittivity of 5.0 to 10.1 by axis.", "F₂ and I₂ are taken as no richer than at 1000 K and 1 bar, and all else is at 0 K.", "An electron that might trap itself beside it wasn't sought. Only the nearest neighbours are listed, so longer bonds may be left out. HSE06 often makes so wide a gap too narrow, by a few tenths of an eV or, in the widest, by over 2 eV, so levels may lie further from one edge or both than is given, and one just inside the true gap may be missed. The edges' error also passes into the formation energies of charged states, and of those with a shallow or localised carrier.", "The remaining notes are on the crystal's structure and ground state.", "The gap of a halide in r²SCAN+rVV10 is typically 25 to 35% too narrow, by our tests.", "With spin–orbit coupling a gap in r²SCAN+rVV10 is usually too narrow, so it needn't be nearer the real one than the gap without."], "caution": "Some of these results are doubtful; see the notes after them.", "structure": {"cell": {"a": 7.173, "c": 20.402}, "sites": [["Sc", "6c", 0, 0, 0.1664], ["I", "18f", 0.0007, 0.3459, 0.4182]], "relaxed_in": "r²SCAN+rVV10", "starting_structure": "a calculated one from the Materials Cloud three-dimensional crystals database, as copied in the data set Massive Atomic Diversity"}, "values": {"host_band_gap_eV": 3.04, "stable_charges": [0], "transition_levels": [], "formation_energy_with_fermi_level_at_valence_band_top_eV": {"0": 0.51}, "formation_energy_with_fermi_level_in_mid_gap_eV": 0.51, "growth_for_these_energies": {"favours_the_defect": "most", "chemical_potentials_from_elements_at_0_K_eV": {"F": -5.6, "I": -1.81}, "in_equilibrium_with": ["solid ScF₃ from the Materials Project"]}}, "ground_state": {"method": "r²SCAN+rVV10", "program": "our DFT code", "energy_above_hull_meV_per_atom": 0, "magnetic_order": "none"}, "notes_on_the_results": {"notes": ["Aligned by the mean electrostatic potential, HSE06's valence-band top lies 0.31 eV below r²SCAN+rVV10's, and its conduction-band bottom 0.40 eV above r²SCAN+rVV10's, whose gap is 2.33 eV with the supercell's settings. These values leave out spin–orbit coupling, which narrows the ground state's gap by 0.35 eV. Unless it is said below, a deep level stays put while those edges move, so its depth changes by that edge's shift.", "The defect is neutral at every Fermi level, with no level in the gap. No positive state was found to be stable in the gap (though the crossing (+2/0) lies only 0.25 eV inside the valence band).", "At a charge of 0, it has 2 Sc at 2.06 Å, where I had 2 Sc at 2.88 Å, and lies 1.1 Å off the site.", "At a charge of +2 it or the atoms near it can rearrange, but the best such structure that was found misses being stable by 0.50 eV where it comes nearest: it has 2 Sc at 2.03 to 2.09 Å, where I had 2 Sc at 2.88 Å, and lies 2.1 Å off the site, and one I atom has moved 1.2 Å away from the defect's site, and two I have formed a bond of 2.82 Å.", "These numbers aren't settled, and are only for information. With the Fermi level at the valence-band top, the formation energy came out at 1.00 eV at a charge of +2."], "on_the_method": {"known_error": "This sort of defect wasn't checked systematically, but donors' levels deeper than 0.1 eV were 0.4 eV from measured ones on average, and anion vacancies' 0.6 eV; formation energies were 0.5 eV off for Schottky and Frenkel pairs, nearly all in halides, and a like calculation of neutral oxygen vacancies was 0.8 eV off."}}, "run_times": {"this_property": ["Our DFT code, r²SCAN single point, 2 runs (8 atoms): 8 s (50 k-points) and 11 s (162 k-points) on 4 vCPUs (AMD EPYC).", "Our DFT code, r²SCAN single point with band energies, 3 runs (8 atoms, 50 k-points): from 12 s (bands at 19 k-points) to 16 s (bands at 41 k-points) on 4 vCPUs (AMD EPYC), summing to 41 s.", "Our DFT code, HSE06 single point with band energies (8 atoms, 50 k-points, bands at 3 k-points): 2.4 min on 16 vCPUs (Intel Xeon).", "Our DFT code, r²SCAN single point with band energies (8 atoms, 4×4×4 k-mesh, bands at 4 k-points): 8 s on 4 vCPUs (Intel Xeon).", "Our DFT code, r²SCAN DFPT Γ-point phonons, permittivity and Born charges with their ground state (8 atoms, 4×4×4 k-mesh, further k-points of its own for the field's response): 45 s on 16 vCPUs (Intel Xeon).", "pydefect, finite-size charge corrections, 13 runs: 1 to 3 s each on 4 vCPUs (AMD EPYC), summing to 24 s.", "Its runs, timed or not, include those on the perfect crystal, and any on an element, but not those behind its hull of competing phases."]}}